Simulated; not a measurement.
{"material": "amorphous Si₀.₅Ta₀.₅O₁.₉₃N₀.₂₁ on 4H-SiC", "family": "amorphous insulators on GaN and silicon carbide", "design": {"channel": "4H-SiC", "host": "Ta", "guest": "Si", "share": 0.5, "nitrogen": 0.1}, "what": "one periodic stack of amorphous Si₀.₅Ta₀.₅O₁.₉₃N₀.₂₁ and 4H-SiC(0001), with two interfaces", "formula": "Ta16C120H24N8O72Si136", "method": "Quenched from the melt with the learned potential PET-MAD, and partly relaxed in r²SCAN with the channel's inner planes held. The barriers use this stack's line-up, HSE06 edges for the channel, and dielectric-dependent PBE0 edges for the vibrating glass. The channel is two mirrored halves, whose backs are capped with hydrogen and face each other across a gap.", "check_against_measurements": {"summary": "Barriers for holes were compared with 18 photoemission values from three groups, mostly of simple oxides on GaN. A change of insulator within one group's values was 0.63 eV off, against 1.03 eV for predicting no change, but among the metal oxides alone it was hardly better than predicting no change. Barriers for electrons failed the same check (1.6 eV off, no better than no change), and oxynitrides, the interface's own dipole and the other properties are unchecked.", "properties": {"barrier for holes": {"bar": "missed, with an error in a change of 0.63 eV, where 0.5 was allowed and predicting no change gives 1.03", "least_change_taken_as_resolved": "0.65 eV"}}, "failed": {"barrier for electrons": "an error in a change of 1.63 eV, against a bar of 0.50 and 1.60 for predicting no change"}}, "known_limit": "Against 12 measured cases on GaN and SiC, ten of this method's conduction edges were within about 0.8 eV, as often high as low. MgO's was about 3 eV too low, and that of an oxide of Al and Ti 1.5 eV too high. So a change in the barrier for electrons between insulators was no better than predicting none.", "caveats": ["By our own rule, a cell is partly crystallised if its cations' strongest Bragg peak is over half a perfect crystal's. Glassy ones have 0.15 to 0.4 of it, and some lie between.", "The hybrid's gaps of these glasses can miss those of real films by about 2 eV either way. Silica's is 9.9 eV against a measured 8.9 (Afanas'ev and Stesmans, 2000), and MgO's barriers on GaN are 2.3 eV for holes and 0.1 for electrons, against a measured 1.2 and 2.8 (Supardan and colleagues, 2019)."], "against_photoemission": "This very pair wasn't compared. In the check's SiO₂ on 4H-SiC, the insulator's conduction edge over the channel's valence edge is 0.13 eV above one group's measured value, and the barrier for holes is 0.88 eV above one group's measured value. Nitrogen moves the valence edge, and this design may miss by another amount.", "quench_ps": 13.8, "partly_crystallised": false, "strongest_bragg_peak_of_the_cations": 0.239, "barriers_ev": {"electrons": 1.325, "holes": 1.691}, "r2scan_gap_at_one_k_point_ev": 2.026, "largest_force_left_ev_angstrom": 0.137, "structure_from_learned_potential": {"lattice_angstrom": [[9.228, 5.328, 0.0], [-9.228, 5.328, 0.0], [0.0, 0.0, 45.478]], "sites_fractional": [["Si", 0.0029, 0.5032, 0.6022], ["Si", 0.1687, 0.8316, 0.6024], ["Si", 0.9916, 0.992, 0.6049], ["Si", 0.1659, 0.3311, 0.595], ["Si", 0.333, 0.6659, 0.6025], ["Si", 0.3338, 0.1635, 0.6023], ["Si", 0.5006, 0.4989, 0.6028], ["Si", 0.6645, 0.8266, 0.6028], ["Si", 0.4983, 0.9917, 0.6006], ["Si", 0.6554, 0.3199, 0.6044], ["Si", 0.8356, 0.6606, 0.605], ["Si", 0.8319, 0.1704, 0.6035], ["C", 0.1685, 0.6664, 0.5877], ["C", 0.333, 0.9983, 0.5879], ["C", 0.1626, 0.1608, 0.5904], ["C", 0.3329, 0.4984, 0.5886], ["C", 0.4999, 0.8264, 0.5875], ["C", 0.4977, 0.3315, 0.5888], ["C", 0.6695, 0.6627, 0.5891], ["C", 0.8307, 1.0, 0.5902], ["C", 0.6646, 0.1623, 0.5885], ["C", 0.8281, 0.491, 0.5903], ["C", 0.9992, 0.8306, 0.5898], ["C", 0.0006, 0.3336, 0.5885], ["Si", 0.1672, 0.6673, 0.5469], ["Si", 0.3333, 0.9996, 0.547], ["Si", 0.1656, 0.1645, 0.547], ["Si", 0.3338, 0.5007, 0.5465], ["Si", 0.5001, 0.8322, 0.5468], ["Si", 0.5007, 0.3334, 0.5474], ["Si", 0.6679, 0.6658, 0.5477], ["Si", 0.8321, 0.9996, 0.548], ["Si", 0.6663, 0.1661, 0.5473], ["Si", 0.8316, 0.4985, 0.5481], ["Si", 0.9992, 0.8324, 0.548], ["Si", 0.9995, 0.3336, 0.5464], ["C", 0.1667, 0.5, 0.5335], ["C", 0.3333, 0.8333, 0.5335], ["C", 0.1667, 1.0, 0.5335], ["C", 0.3333, 0.3333, 0.5335], ["C", 0.5, 0.6667, 0.5335], ["C", 0.5, 0.1667, 0.5335], ["C", 0.6667, 0.5, 0.5335], ["C", 0.8333, 0.8333, 0.5335], ["C", 0.6667, 1.0, 0.5335], ["C", 0.8333, 0.3333, 0.5335], ["C", 0.0, 0.6667, 0.5335], ["C", 0.0, 0.1667, 0.5335], ["Si", 0.1667, 0.5, 0.4919], ["Si", 0.3333, 0.8333, 0.4919], ["Si", 0.1667, 1.0, 0.4919], ["Si", 0.3333, 0.3333, 0.4919], ["Si", 0.5, 0.6667, 0.4919], ["Si", 0.5, 0.1667, 0.4919], ["Si", 0.6667, 0.5, 0.4919], ["Si", 0.8333, 0.8333, 0.4919], ["Si", 0.6667, 1.0, 0.4919], ["Si", 0.8333, 0.3333, 0.4919], ["Si", 0.0, 0.6667, 0.4919], ["Si", 0.0, 0.1667, 0.4919], ["C", 0.1667, 0.6667, 0.478], ["C", 0.3333, 0.0, 0.478], ["C", 0.1667, 0.1667, 0.478], ["C", 0.3333, 0.5, 0.478], ["C", 0.5, 0.8333, 0.478], ["C", 0.5, 0.3333, 0.478], ["C", 0.6667, 0.6667, 0.478], ["C", 0.8333, 0.0, 0.478], ["C", 0.6667, 0.1667, 0.478], ["C", 0.8333, 0.5, 0.478], ["C", 0.0, 0.8333, 0.478], ["C", 0.0, 0.3333, 0.478], ["Si", 0.1667, 0.6667, 0.4365], ["Si", 0.3333, 0.0, 0.4365], ["Si", 0.1667, 0.1667, 0.4365], ["Si", 0.3333, 0.5, 0.4365], ["Si", 0.5, 0.8333, 0.4365], ["Si", 0.5, 0.3333, 0.4365], ["Si", 0.6667, 0.6667, 0.4365], ["Si", 0.8333, 0.0, 0.4365], ["Si", 0.6667, 0.1667, 0.4365], ["Si", 0.8333, 0.5, 0.4365], ["Si", 0.0, 0.8333, 0.4365], ["Si", 0.0, 0.3333, 0.4365], ["C", 1.0, 0.5, 0.4228], ["C", 0.1667, 0.8333, 0.4228], ["C", 0.0, 0.0, 0.4228], ["C", 0.1667, 0.3333, 0.4228], ["C", 0.3333, 0.6667, 0.4228], ["C", 0.3333, 0.1667, 0.4228], ["C", 0.5, 0.5, 0.4228], ["C", 0.6667, 0.8333, 0.4228], ["C", 0.5, 1.0, 0.4228], ["C", 0.6667, 0.3333, 0.4228], ["C", 0.8333, 0.6667, 0.4228], ["C", 0.8333, 0.1667, 0.4228], ["Si", 1.0, 0.5, 0.3811], ["Si", 0.1667, 0.8333, 0.3811], ["Si", 0.0, 0.0, 0.3811], ["Si", 0.1667, 0.3333, 0.3811], ["Si", 0.3333, 0.6667, 0.3811], ["Si", 0.3333, 0.1667, 0.3811], ["Si", 0.5, 0.5, 0.3811], ["Si", 0.6667, 0.8333, 0.3811], ["Si", 0.5, 1.0, 0.3811], ["Si", 0.6667, 0.3333, 0.3811], ["Si", 0.8333, 0.6667, 0.3811], ["Si", 0.8333, 0.1667, 0.3811], ["C", 0.1667, 0.6667, 0.3673], ["C", 0.3333, 0.0, 0.3673], ["C", 0.1667, 0.1667, 0.3673], ["C", 0.3333, 0.5, 0.3673], ["C", 0.5, 0.8333, 0.3673], ["C", 0.5, 0.3333, 0.3673], ["C", 0.6667, 0.6667, 0.3673], ["C", 0.8333, 0.0, 0.3673], ["C", 0.6667, 0.1667, 0.3673], ["C", 0.8333, 0.5, 0.3673], ["C", 0.0, 0.8333, 0.3673], ["C", 0.0, 0.3333, 0.3673], ["H", 0.1667, 0.6667, 0.3437], ["H", 0.3333, 0.0, 0.3437], ["H", 0.1667, 0.1667, 0.3437], ["H", 0.3333, 0.5, 0.3437], ["H", 0.5, 0.8333, 0.3437], ["H", 0.5, 0.3333, 0.3437], ["H", 0.6667, 0.6667, 0.3437], ["H", 0.8333, 0.0, 0.3437], ["H", 0.6667, 0.1667, 0.3437], ["H", 0.8333, 0.5, 0.3437], ["H", 0.0, 0.8333, 0.3437], ["H", 0.0, 0.3333, 0.3437], ["Si", 0.9951, 0.4987, 0.9979], ["Si", 0.1628, 0.8411, 0.9984], ["Si", 0.9936, 0.0042, 0.0003], ["Si", 0.1623, 0.3335, 0.0001], ["Si", 0.3286, 0.6794, 0.0001], ["Si", 0.3329, 0.1774, 0.0022], ["Si", 0.4976, 0.5068, 0.0006], ["Si", 0.6543, 0.8376, 0.998], ["Si", 0.5001, 0.0091, 0.0023], ["Si", 0.6617, 0.3352, 0.0015], ["Si", 0.8287, 0.6698, 0.9997], ["Si", 0.8305, 0.1721, 0.0015], ["C", 0.1583, 0.6695, 0.0125], ["C", 0.3309, 0.0062, 0.0137], ["C", 0.1618, 0.1684, 0.0147], ["C", 0.3285, 0.5059, 0.0123], ["C", 0.4959, 0.8394, 0.0148], ["C", 0.5, 0.3418, 0.0153], ["C", 0.6639, 0.6743, 0.0129], ["C", 0.8252, 0.0005, 0.013], ["C", 0.6657, 0.1726, 0.0157], ["C", 0.8311, 0.5029, 0.0126], ["C", 0.995, 0.8372, 0.0131], ["C", 0.9992, 0.3376, 0.0141], ["Si", 0.1647, 0.6667, 0.0547], ["Si", 0.3326, 0.0006, 0.0554], ["Si", 0.1655, 0.1667, 0.0558], ["Si", 0.3322, 0.501, 0.0549], ["Si", 0.4998, 0.8343, 0.0558], ["Si", 0.5004, 0.335, 0.0561], ["Si", 0.6665, 0.6686, 0.055], ["Si", 0.8313, 0.9993, 0.0551], ["Si", 0.6667, 0.1676, 0.0563], ["Si", 0.8335, 0.5006, 0.055], ["Si", 0.9992, 0.834, 0.055], ["Si", 0.0003, 0.3346, 0.0554], ["C", 0.1667, 0.5, 0.0691], ["C", 0.3333, 0.8333, 0.0691], ["C", 0.1667, 1.0, 0.0691], ["C", 0.3333, 0.3333, 0.0691], ["C", 0.5, 0.6667, 0.0691], ["C", 0.5, 0.1667, 0.0691], ["C", 0.6667, 0.5, 0.0691], ["C", 0.8333, 0.8333, 0.0691], ["C", 0.6667, 1.0, 0.0691], ["C", 0.8333, 0.3333, 0.0691], ["C", 0.0, 0.6667, 0.0691], ["C", 0.0, 0.1667, 0.0691], ["Si", 0.1667, 0.5, 0.1107], ["Si", 0.3333, 0.8333, 0.1107], ["Si", 0.1667, 1.0, 0.1107], ["Si", 0.3333, 0.3333, 0.1107], ["Si", 0.5, 0.6667, 0.1107], ["Si", 0.5, 0.1667, 0.1107], ["Si", 0.6667, 0.5, 0.1107], ["Si", 0.8333, 0.8333, 0.1107], ["Si", 0.6667, 1.0, 0.1107], ["Si", 0.8333, 0.3333, 0.1107], ["Si", 0.0, 0.6667, 0.1107], ["Si", 0.0, 0.1667, 0.1107], ["C", 0.1667, 0.6667, 0.1246], ["C", 0.3333, 0.0, 0.1246], ["C", 0.1667, 0.1667, 0.1246], ["C", 0.3333, 0.5, 0.1246], ["C", 0.5, 0.8333, 0.1246], ["C", 0.5, 0.3333, 0.1246], ["C", 0.6667, 0.6667, 0.1246], ["C", 0.8333, 0.0, 0.1246], ["C", 0.6667, 0.1667, 0.1246], ["C", 0.8333, 0.5, 0.1246], ["C", 0.0, 0.8333, 0.1246], ["C", 0.0, 0.3333, 0.1246], ["Si", 0.1667, 0.6667, 0.1661], ["Si", 0.3333, 0.0, 0.1661], ["Si", 0.1667, 0.1667, 0.1661], ["Si", 0.3333, 0.5, 0.1661], ["Si", 0.5, 0.8333, 0.1661], ["Si", 0.5, 0.3333, 0.1661], ["Si", 0.6667, 0.6667, 0.1661], ["Si", 0.8333, 0.0, 0.1661], ["Si", 0.6667, 0.1667, 0.1661], ["Si", 0.8333, 0.5, 0.1661], ["Si", 0.0, 0.8333, 0.1661], ["Si", 0.0, 0.3333, 0.1661], ["C", 1.0, 0.5, 0.1798], ["C", 0.1667, 0.8333, 0.1798], ["C", 0.0, 0.0, 0.1798], ["C", 0.1667, 0.3333, 0.1798], ["C", 0.3333, 0.6667, 0.1798], ["C", 0.3333, 0.1667, 0.1798], ["C", 0.5, 0.5, 0.1798], ["C", 0.6667, 0.8333, 0.1798], ["C", 0.5, 1.0, 0.1798], ["C", 0.6667, 0.3333, 0.1798], ["C", 0.8333, 0.6667, 0.1798], ["C", 0.8333, 0.1667, 0.1798], ["Si", 1.0, 0.5, 0.2215], ["Si", 0.1667, 0.8333, 0.2215], ["Si", 0.0, 0.0, 0.2215], ["Si", 0.1667, 0.3333, 0.2215], ["Si", 0.3333, 0.6667, 0.2215], ["Si", 0.3333, 0.1667, 0.2215], ["Si", 0.5, 0.5, 0.2215], ["Si", 0.6667, 0.8333, 0.2215], ["Si", 0.5, 1.0, 0.2215], ["Si", 0.6667, 0.3333, 0.2215], ["Si", 0.8333, 0.6667, 0.2215], ["Si", 0.8333, 0.1667, 0.2215], ["C", 0.1667, 0.6667, 0.2353], ["C", 0.3333, 0.0, 0.2353], ["C", 0.1667, 0.1667, 0.2353], ["C", 0.3333, 0.5, 0.2353], ["C", 0.5, 0.8333, 0.2353], ["C", 0.5, 0.3333, 0.2353], ["C", 0.6667, 0.6667, 0.2353], ["C", 0.8333, 0.0, 0.2353], ["C", 0.6667, 0.1667, 0.2353], ["C", 0.8333, 0.5, 0.2353], ["C", 0.0, 0.8333, 0.2353], ["C", 0.0, 0.3333, 0.2353], ["H", 0.1667, 0.6667, 0.2589], ["H", 0.3333, 0.0, 0.2589], ["H", 0.1667, 0.1667, 0.2589], ["H", 0.3333, 0.5, 0.2589], ["H", 0.5, 0.8333, 0.2589], ["H", 0.5, 0.3333, 0.2589], ["H", 0.6667, 0.6667, 0.2589], ["H", 0.8333, 0.0, 0.2589], ["H", 0.6667, 0.1667, 0.2589], ["H", 0.8333, 0.5, 0.2589], ["H", 0.0, 0.8333, 0.2589], ["H", 0.0, 0.3333, 0.2589], ["O", 0.3362, 0.1634, 0.6377], ["Ta", 0.1321, 0.9128, 0.9253], ["O", 0.4871, 0.9702, 0.6355], ["Ta", 0.3442, 0.8491, 0.6659], ["O", 0.2171, 0.2339, 0.729], ["Si", 0.4677, 0.1933, 0.661], ["O", 0.23, 0.8612, 0.8977], ["O", 0.8164, 0.1561, 0.7268], ["O", 0.5183, 0.0294, 0.9664], ["O", 0.1243, 0.4902, 0.8038], ["O", 0.9005, 0.5432, 0.7976], ["O", 0.4763, 0.3125, 0.6838], ["Ta", 0.6883, 0.7109, 0.8289], ["O", 0.4196, 0.3856, 0.9167], ["O", 0.9713, 0.9814, 0.6404], ["O", 0.5613, 0.1119, 0.8227], ["Ta", 0.9027, 0.3183, 0.9319], ["Ta", 0.4878, 0.6346, 0.6695], ["O", 0.1239, 0.8499, 0.8055], ["O", 0.3037, 0.3772, 0.7906], ["O", 0.3369, 0.7233, 0.9654], ["O", 0.3865, 0.4887, 0.6961], ["N", 0.1609, 0.8618, 0.9615], ["O", 0.4102, 0.25, 0.8309], ["O", 0.2741, 0.1111, 0.7834], ["O", 0.5432, 0.5027, 0.743], ["O", 0.986, 0.2072, 0.9198], ["O", 0.8145, 0.7246, 0.7474], ["Si", 0.0733, 0.1631, 0.9428], ["O", 0.4472, 0.1525, 0.925], ["O", 0.4866, 0.5066, 0.638], ["N", 0.1125, 0.1567, 0.824], ["O", 0.9358, 0.967, 0.7116], ["O", 0.4152, 0.7828, 0.8046], ["O", 0.3027, 0.8799, 0.766], ["Si", 0.1997, 0.9409, 0.7749], ["O", 0.5052, 0.6591, 0.8459], ["O", 0.5018, 0.5174, 0.9651], ["O", 0.1793, 0.8234, 0.6379], ["O", 0.6434, 0.6182, 0.7931], ["O", 0.3907, 0.0373, 0.6789], ["Si", 0.4944, 0.5465, 0.9306], ["O", 0.4426, 0.0803, 0.8729], ["O", 0.6173, 0.8331, 0.9617], ["O", 0.8943, 0.4459, 0.687], ["O", 0.0195, 0.5234, 0.637], ["O", 0.6478, 0.3157, 0.9654], ["Ta", 0.9839, 0.6229, 0.6695], ["O", 0.0285, 0.2687, 0.6925], ["Ta", 0.4141, 0.3414, 0.7202], ["Ta", 0.8301, 0.4878, 0.8742], ["Ta", 0.9325, 0.0565, 0.8084], ["O", 0.8227, 0.6633, 0.9638], ["O", 0.8485, 0.2214, 0.6376], ["O", 0.7619, 0.3105, 0.7615], ["O", 0.1727, 0.7109, 0.6863], ["O", 0.8896, 0.8522, 0.8172], ["O", 0.662, 0.8042, 0.6382], ["Si", 0.6486, 0.6578, 0.7574], ["O", 0.9838, 0.4728, 0.9613], ["N", 0.0597, 0.3503, 0.7577], ["N", 0.7774, 0.6237, 0.8505], ["O", 0.9358, 0.8038, 0.9142], ["Si", 0.5119, 0.1928, 0.8458], ["N", 0.7604, 0.0188, 0.6768], ["O", 0.4853, 0.2194, 0.7372], ["N", 0.6768, 0.9207, 0.8273], ["O", 0.4545, 0.782, 0.6852], ["O", 0.9471, 0.7484, 0.6966], ["Si", 0.3961, 0.9232, 0.8873], ["O", 0.3438, 0.6697, 0.6383], ["Si", 0.6705, 0.0641, 0.8087], ["O", 0.6149, 0.2792, 0.6396], ["O", 0.7052, 0.2052, 0.9208], ["Si", 0.354, 0.2295, 0.9323], ["Si", 0.2765, 0.2266, 0.8077], ["O", 0.5998, 0.7764, 0.7554], ["Ta", 0.4409, 0.8155, 0.762], ["N", 0.8494, 0.1971, 0.8095], ["Si", 0.8022, 0.6633, 0.929], ["Ta", 0.8217, 0.893, 0.6716], ["Ta", 0.0091, 0.1852, 0.7311], ["Si", 0.5805, 0.1694, 0.9448], ["O", 0.4794, 0.9045, 0.9164], ["O", 0.9561, 0.0581, 0.7683], ["O", 0.6558, 0.2048, 0.6952], ["Ta", 0.9593, 0.6956, 0.8227], ["O", 0.4085, 0.8286, 0.8615], ["O", 0.4985, 0.9481, 0.7285], ["O", 0.6689, 0.7104, 0.6881], ["O", 0.6648, 0.3291, 0.8587], ["O", 0.8333, 0.1848, 0.9662], ["O", 0.9887, 0.0203, 0.964], ["Si", 0.4915, 0.7995, 0.8355], ["Ta", 0.9267, 0.3726, 0.7855], ["O", 0.8559, 0.658, 0.6406], ["O", 0.1516, 0.3096, 0.9639], ["Ta", 0.6192, 0.1489, 0.7354], ["O", 0.4175, 0.6384, 0.923], ["N", 0.1808, 0.1199, 0.922], ["Ta", 0.8375, 0.225, 0.6802], ["O", 0.0136, 0.6178, 0.8542], ["O", 0.348, 0.2194, 0.9678], ["O", 0.6103, 0.0228, 0.7753], ["O", 0.0877, 0.8985, 0.7479], ["Si", 0.2163, 0.4605, 0.7786], ["O", 0.3165, 0.6054, 0.7593], ["Si", 0.9491, 0.832, 0.7265], ["O", 0.6553, 0.6542, 0.9186], ["O", 0.9382, 0.4102, 0.8941], ["O", 0.7924, 0.5228, 0.9129], ["Si", 0.4687, 0.7885, 0.9415]]}, "structure_after_r2scan": {"lattice_angstrom": [[9.228, 5.328, 0.0], [-9.228, 5.328, 0.0], [0.0, 0.0, 45.478]], "sites_fractional": [["Si", 0.0054, 0.502, 0.6017], ["Si", 0.1712, 0.8306, 0.6026], ["Si", 0.9957, 0.9915, 0.6043], ["Si", 0.168, 0.3308, 0.5954], ["Si", 0.3358, 0.6657, 0.6026], ["Si", 0.3362, 0.1631, 0.6025], ["Si", 0.5029, 0.498, 0.6028], ["Si", 0.6684, 0.8263, 0.6033], ["Si", 0.5015, 0.9916, 0.6006], ["Si", 0.6586, 0.3193, 0.6041], ["Si", 0.8385, 0.6602, 0.6049], ["Si", 0.835, 0.1692, 0.6036], ["C", 0.1709, 0.666, 0.5876], ["C", 0.3352, 0.9979, 0.5881], ["C", 0.1654, 0.1608, 0.5903], ["C", 0.3351, 0.4979, 0.5887], ["C", 0.5031, 0.8265, 0.5877], ["C", 0.4999, 0.3309, 0.5889], ["C", 0.6716, 0.6622, 0.5892], ["C", 0.8337, 0.9993, 0.5903], ["C", 0.6676, 0.1618, 0.5885], ["C", 0.8304, 0.4906, 0.5903], ["C", 0.002, 0.8298, 0.5897], ["C", 0.0023, 0.3326, 0.5883], ["Si", 0.1678, 0.6674, 0.547], ["Si", 0.3336, 0.9995, 0.5472], ["Si", 0.1661, 0.1648, 0.5469], ["Si", 0.334, 0.5006, 0.5466], ["Si", 0.5007, 0.8321, 0.547], ["Si", 0.501, 0.3333, 0.5475], ["Si", 0.6683, 0.6657, 0.5478], ["Si", 0.8324, 0.9993, 0.5481], ["Si", 0.6669, 0.1658, 0.5473], ["Si", 0.8318, 0.4983, 0.5482], ["Si", 0.9997, 0.8322, 0.548], ["Si", 0.9999, 0.3333, 0.5465], ["C", 0.1667, 0.5, 0.5335], ["C", 0.3333, 0.8333, 0.5335], ["C", 0.1667, 1.0, 0.5335], ["C", 0.3333, 0.3333, 0.5335], ["C", 0.5, 0.6667, 0.5335], ["C", 0.5, 0.1667, 0.5335], ["C", 0.6667, 0.5, 0.5335], ["C", 0.8333, 0.8333, 0.5335], ["C", 0.6667, 1.0, 0.5335], ["C", 0.8333, 0.3333, 0.5335], ["C", 0.0, 0.6667, 0.5335], ["C", 0.0, 0.1667, 0.5335], ["Si", 0.1667, 0.5, 0.4919], ["Si", 0.3333, 0.8333, 0.4919], ["Si", 0.1667, 1.0, 0.4919], ["Si", 0.3333, 0.3333, 0.4919], ["Si", 0.5, 0.6667, 0.4919], ["Si", 0.5, 0.1667, 0.4919], ["Si", 0.6667, 0.5, 0.4919], ["Si", 0.8333, 0.8333, 0.4919], ["Si", 0.6667, 1.0, 0.4919], ["Si", 0.8333, 0.3333, 0.4919], ["Si", 0.0, 0.6667, 0.4919], ["Si", 0.0, 0.1667, 0.4919], ["C", 0.1667, 0.6667, 0.478], ["C", 0.3333, 0.0, 0.478], ["C", 0.1667, 0.1667, 0.478], ["C", 0.3333, 0.5, 0.478], ["C", 0.5, 0.8333, 0.478], ["C", 0.5, 0.3333, 0.478], ["C", 0.6667, 0.6667, 0.478], ["C", 0.8333, 0.0, 0.478], ["C", 0.6667, 0.1667, 0.478], ["C", 0.8333, 0.5, 0.478], ["C", 0.0, 0.8333, 0.478], ["C", 0.0, 0.3333, 0.478], ["Si", 0.1667, 0.6667, 0.4365], ["Si", 0.3333, 0.0, 0.4365], ["Si", 0.1667, 0.1667, 0.4365], ["Si", 0.3333, 0.5, 0.4365], ["Si", 0.5, 0.8333, 0.4365], ["Si", 0.5, 0.3333, 0.4365], ["Si", 0.6667, 0.6667, 0.4365], ["Si", 0.8333, 0.0, 0.4365], ["Si", 0.6667, 0.1667, 0.4365], ["Si", 0.8333, 0.5, 0.4365], ["Si", 0.0, 0.8333, 0.4365], ["Si", 0.0, 0.3333, 0.4365], ["C", 1.0, 0.5, 0.4228], ["C", 0.1667, 0.8333, 0.4228], ["C", 0.0, 0.0, 0.4228], ["C", 0.1667, 0.3333, 0.4228], ["C", 0.3333, 0.6667, 0.4228], ["C", 0.3333, 0.1667, 0.4228], ["C", 0.5, 0.5, 0.4228], ["C", 0.6667, 0.8333, 0.4228], ["C", 0.5, 1.0, 0.4228], ["C", 0.6667, 0.3333, 0.4228], ["C", 0.8333, 0.6667, 0.4228], ["C", 0.8333, 0.1667, 0.4228], ["Si", 1.0, 0.5, 0.3811], ["Si", 0.1667, 0.8333, 0.3811], ["Si", 0.0, 0.0, 0.3811], ["Si", 0.1667, 0.3333, 0.3811], ["Si", 0.3333, 0.6667, 0.3811], ["Si", 0.3333, 0.1667, 0.3811], ["Si", 0.5, 0.5, 0.3811], ["Si", 0.6667, 0.8333, 0.3811], ["Si", 0.5, 1.0, 0.3811], ["Si", 0.6667, 0.3333, 0.3811], ["Si", 0.8333, 0.6667, 0.3811], ["Si", 0.8333, 0.1667, 0.3811], ["C", 0.1667, 0.6667, 0.3673], ["C", 0.3333, 0.0, 0.3673], ["C", 0.1667, 0.1667, 0.3673], ["C", 0.3333, 0.5, 0.3673], ["C", 0.5, 0.8333, 0.3673], ["C", 0.5, 0.3333, 0.3673], ["C", 0.6667, 0.6667, 0.3673], ["C", 0.8333, 0.0, 0.3673], ["C", 0.6667, 0.1667, 0.3673], ["C", 0.8333, 0.5, 0.3673], ["C", 0.0, 0.8333, 0.3673], ["C", 0.0, 0.3333, 0.3673], ["H", 0.1667, 0.6667, 0.3437], ["H", 0.3333, 0.0, 0.3437], ["H", 0.1667, 0.1667, 0.3437], ["H", 0.3333, 0.5, 0.3437], ["H", 0.5, 0.8333, 0.3437], ["H", 0.5, 0.3333, 0.3437], ["H", 0.6667, 0.6667, 0.3437], ["H", 0.8333, 0.0, 0.3437], ["H", 0.6667, 0.1667, 0.3437], ["H", 0.8333, 0.5, 0.3437], ["H", 0.0, 0.8333, 0.3437], ["H", 0.0, 0.3333, 0.3437], ["Si", 0.9969, 0.4967, 0.998], ["Si", 0.1653, 0.84, 0.998], ["Si", 0.9951, 0.002, 0.0005], ["Si", 0.1628, 0.3308, 0.9998], ["Si", 0.3309, 0.6769, 0.9997], ["Si", 0.3345, 0.176, 0.002], ["Si", 0.4999, 0.5051, 0.0004], ["Si", 0.6573, 0.8356, 0.9985], ["Si", 0.502, 0.0074, 0.0021], ["Si", 0.6625, 0.3333, 0.0014], ["Si", 0.8312, 0.6686, 0.9998], ["Si", 0.8313, 0.1698, 0.0017], ["C", 0.1609, 0.6684, 0.0121], ["C", 0.3327, 0.0052, 0.0134], ["C", 0.1635, 0.167, 0.0146], ["C", 0.33, 0.5037, 0.0119], ["C", 0.4974, 0.8378, 0.0147], ["C", 0.5011, 0.3404, 0.0152], ["C", 0.6659, 0.6722, 0.013], ["C", 0.8272, 0.9992, 0.0133], ["C", 0.6668, 0.171, 0.0158], ["C", 0.8323, 0.5013, 0.0126], ["C", 0.9972, 0.8357, 0.0131], ["C", 0.0005, 0.3356, 0.0141], ["Si", 0.1651, 0.6666, 0.0545], ["Si", 0.3328, 0.0005, 0.0552], ["Si", 0.1658, 0.1665, 0.0557], ["Si", 0.3322, 0.5004, 0.0547], ["Si", 0.4999, 0.8341, 0.0557], ["Si", 0.5007, 0.3348, 0.056], ["Si", 0.6669, 0.6682, 0.055], ["Si", 0.8315, 0.9989, 0.0551], ["Si", 0.6668, 0.1674, 0.0562], ["Si", 0.8335, 0.5, 0.0549], ["Si", 0.9996, 0.8336, 0.0549], ["Si", 0.0005, 0.3341, 0.0554], ["C", 0.1667, 0.5, 0.0691], ["C", 0.3333, 0.8333, 0.0691], ["C", 0.1667, 1.0, 0.0691], ["C", 0.3333, 0.3333, 0.0691], ["C", 0.5, 0.6667, 0.0691], ["C", 0.5, 0.1667, 0.0691], ["C", 0.6667, 0.5, 0.0691], ["C", 0.8333, 0.8333, 0.0691], ["C", 0.6667, 1.0, 0.0691], ["C", 0.8333, 0.3333, 0.0691], ["C", 0.0, 0.6667, 0.0691], ["C", 0.0, 0.1667, 0.0691], ["Si", 0.1667, 0.5, 0.1107], ["Si", 0.3333, 0.8333, 0.1107], ["Si", 0.1667, 1.0, 0.1107], ["Si", 0.3333, 0.3333, 0.1107], ["Si", 0.5, 0.6667, 0.1107], ["Si", 0.5, 0.1667, 0.1107], ["Si", 0.6667, 0.5, 0.1107], ["Si", 0.8333, 0.8333, 0.1107], ["Si", 0.6667, 1.0, 0.1107], ["Si", 0.8333, 0.3333, 0.1107], ["Si", 0.0, 0.6667, 0.1107], ["Si", 0.0, 0.1667, 0.1107], ["C", 0.1667, 0.6667, 0.1246], ["C", 0.3333, 0.0, 0.1246], ["C", 0.1667, 0.1667, 0.1246], ["C", 0.3333, 0.5, 0.1246], ["C", 0.5, 0.8333, 0.1246], ["C", 0.5, 0.3333, 0.1246], ["C", 0.6667, 0.6667, 0.1246], ["C", 0.8333, 0.0, 0.1246], ["C", 0.6667, 0.1667, 0.1246], ["C", 0.8333, 0.5, 0.1246], ["C", 0.0, 0.8333, 0.1246], ["C", 0.0, 0.3333, 0.1246], ["Si", 0.1667, 0.6667, 0.1661], ["Si", 0.3333, 0.0, 0.1661], ["Si", 0.1667, 0.1667, 0.1661], ["Si", 0.3333, 0.5, 0.1661], ["Si", 0.5, 0.8333, 0.1661], ["Si", 0.5, 0.3333, 0.1661], ["Si", 0.6667, 0.6667, 0.1661], ["Si", 0.8333, 0.0, 0.1661], ["Si", 0.6667, 0.1667, 0.1661], ["Si", 0.8333, 0.5, 0.1661], ["Si", 0.0, 0.8333, 0.1661], ["Si", 0.0, 0.3333, 0.1661], ["C", 1.0, 0.5, 0.1798], ["C", 0.1667, 0.8333, 0.1798], ["C", 0.0, 0.0, 0.1798], ["C", 0.1667, 0.3333, 0.1798], ["C", 0.3333, 0.6667, 0.1798], ["C", 0.3333, 0.1667, 0.1798], ["C", 0.5, 0.5, 0.1798], ["C", 0.6667, 0.8333, 0.1798], ["C", 0.5, 1.0, 0.1798], ["C", 0.6667, 0.3333, 0.1798], ["C", 0.8333, 0.6667, 0.1798], ["C", 0.8333, 0.1667, 0.1798], ["Si", 1.0, 0.5, 0.2215], ["Si", 0.1667, 0.8333, 0.2215], ["Si", 0.0, 0.0, 0.2215], ["Si", 0.1667, 0.3333, 0.2215], ["Si", 0.3333, 0.6667, 0.2215], ["Si", 0.3333, 0.1667, 0.2215], ["Si", 0.5, 0.5, 0.2215], ["Si", 0.6667, 0.8333, 0.2215], ["Si", 0.5, 1.0, 0.2215], ["Si", 0.6667, 0.3333, 0.2215], ["Si", 0.8333, 0.6667, 0.2215], ["Si", 0.8333, 0.1667, 0.2215], ["C", 0.1667, 0.6667, 0.2353], ["C", 0.3333, 0.0, 0.2353], ["C", 0.1667, 0.1667, 0.2353], ["C", 0.3333, 0.5, 0.2353], ["C", 0.5, 0.8333, 0.2353], ["C", 0.5, 0.3333, 0.2353], ["C", 0.6667, 0.6667, 0.2353], ["C", 0.8333, 0.0, 0.2353], ["C", 0.6667, 0.1667, 0.2353], ["C", 0.8333, 0.5, 0.2353], ["C", 0.0, 0.8333, 0.2353], ["C", 0.0, 0.3333, 0.2353], ["H", 0.1667, 0.6667, 0.2589], ["H", 0.3333, 0.0, 0.2589], ["H", 0.1667, 0.1667, 0.2589], ["H", 0.3333, 0.5, 0.2589], ["H", 0.5, 0.8333, 0.2589], ["H", 0.5, 0.3333, 0.2589], ["H", 0.6667, 0.6667, 0.2589], ["H", 0.8333, 0.0, 0.2589], ["H", 0.6667, 0.1667, 0.2589], ["H", 0.8333, 0.5, 0.2589], ["H", 0.0, 0.8333, 0.2589], ["H", 0.0, 0.3333, 0.2589], ["O", 0.3393, 0.1627, 0.6381], ["Ta", 0.1479, 0.9118, 0.9242], ["O", 0.4926, 0.9709, 0.6355], ["Ta", 0.3525, 0.8451, 0.6658], ["O", 0.2451, 0.2325, 0.7292], ["Si", 0.4722, 0.1887, 0.6602], ["O", 0.2448, 0.8549, 0.8971], ["O", 0.8452, 0.1551, 0.728], ["O", 0.523, 0.027, 0.9662], ["O", 0.1579, 0.4794, 0.8057], ["O", 0.9301, 0.533, 0.8003], ["O", 0.4958, 0.3094, 0.6842], ["Ta", 0.7096, 0.7053, 0.8295], ["O", 0.4287, 0.382, 0.9165], ["O", 0.9824, 0.9799, 0.64], ["O", 0.599, 0.112, 0.8244], ["Ta", 0.9108, 0.3129, 0.9325], ["Ta", 0.4997, 0.6327, 0.6701], ["O", 0.1426, 0.8387, 0.8028], ["O", 0.3364, 0.3685, 0.79], ["O", 0.3423, 0.7173, 0.9647], ["O", 0.4087, 0.4882, 0.6973], ["N", 0.1673, 0.8609, 0.961], ["O", 0.4433, 0.2447, 0.8303], ["O", 0.3054, 0.102, 0.7831], ["O", 0.5809, 0.5058, 0.742], ["O", 0.9797, 0.1889, 0.9198], ["O", 0.849, 0.7285, 0.7479], ["Si", 0.0743, 0.1544, 0.9426], ["O", 0.4476, 0.144, 0.9252], ["O", 0.4917, 0.5046, 0.6381], ["N", 0.1479, 0.149, 0.824], ["O", 0.9607, 0.9715, 0.7121], ["O", 0.4348, 0.7791, 0.8052], ["O", 0.3284, 0.871, 0.7644], ["Si", 0.2264, 0.9333, 0.7733], ["O", 0.5205, 0.6437, 0.8444], ["O", 0.5088, 0.5161, 0.9649], ["O", 0.183, 0.8207, 0.6383], ["O", 0.6757, 0.6164, 0.7933], ["O", 0.4021, 0.0356, 0.6791], ["Si", 0.5058, 0.5433, 0.9302], ["O", 0.4625, 0.071, 0.8726], ["O", 0.6241, 0.8294, 0.9621], ["O", 0.9077, 0.4476, 0.6872], ["O", 0.0239, 0.5194, 0.6366], ["O", 0.647, 0.3125, 0.9654], ["Ta", 0.9938, 0.6208, 0.6688], ["O", 0.052, 0.2692, 0.6928], ["Ta", 0.4435, 0.3402, 0.7212], ["Ta", 0.8539, 0.4877, 0.8756], ["Ta", 0.969, 0.0507, 0.8083], ["O", 0.83, 0.665, 0.9639], ["O", 0.8542, 0.2158, 0.6381], ["O", 0.7943, 0.3036, 0.7642], ["O", 0.1809, 0.7073, 0.6864], ["O", 0.9136, 0.8458, 0.8185], ["O", 0.6711, 0.805, 0.6387], ["Si", 0.682, 0.658, 0.7578], ["O", 0.9876, 0.4696, 0.9616], ["N", 0.089, 0.3446, 0.7591], ["N", 0.8005, 0.6166, 0.851], ["O", 0.9504, 0.8042, 0.9141], ["Si", 0.542, 0.1886, 0.8466], ["N", 0.7843, 0.0162, 0.6779], ["O", 0.5167, 0.2208, 0.7384], ["N", 0.694, 0.9063, 0.829], ["O", 0.464, 0.7802, 0.6855], ["O", 0.9608, 0.7565, 0.6946], ["Si", 0.4113, 0.9137, 0.8871], ["O", 0.349, 0.6708, 0.6385], ["Si", 0.7009, 0.0549, 0.8107], ["O", 0.6186, 0.2754, 0.6392], ["O", 0.7129, 0.2092, 0.9209], ["Si", 0.3581, 0.2258, 0.9322], ["Si", 0.3101, 0.219, 0.8072], ["O", 0.6315, 0.7754, 0.7561], ["Ta", 0.4699, 0.8103, 0.763], ["N", 0.8814, 0.1847, 0.811], ["Si", 0.8167, 0.6632, 0.929], ["Ta", 0.8396, 0.8855, 0.6716], ["Ta", 0.0384, 0.184, 0.7308], ["Si", 0.5857, 0.1675, 0.9448], ["O", 0.4939, 0.9022, 0.9168], ["O", 0.9941, 0.0537, 0.7684], ["O", 0.6804, 0.2004, 0.6971], ["Ta", 0.9862, 0.6911, 0.8236], ["O", 0.4257, 0.8151, 0.8625], ["O", 0.5329, 0.947, 0.7297], ["O", 0.6817, 0.7073, 0.688], ["O", 0.6887, 0.3242, 0.8611], ["O", 0.8321, 0.179, 0.9664], ["O", 0.9901, 0.015, 0.9643], ["Si", 0.5087, 0.7877, 0.8361], ["Ta", 0.9583, 0.3637, 0.788], ["O", 0.8604, 0.6583, 0.6406], ["O", 0.1484, 0.3038, 0.9632], ["Ta", 0.6496, 0.1463, 0.7373], ["O", 0.4308, 0.6366, 0.9224], ["N", 0.1853, 0.1162, 0.922], ["Ta", 0.8566, 0.2186, 0.681], ["O", 0.0397, 0.6208, 0.8561], ["O", 0.35, 0.2187, 0.9676], ["O", 0.6382, 0.0154, 0.7773], ["O", 0.1233, 0.8988, 0.7447], ["Si", 0.2469, 0.4525, 0.7794], ["O", 0.3483, 0.599, 0.7605], ["Si", 0.977, 0.837, 0.7259], ["O", 0.6674, 0.647, 0.9179], ["O", 0.9591, 0.4062, 0.895], ["O", 0.8163, 0.5247, 0.9141], ["Si", 0.4777, 0.7835, 0.9416]]}, "definitions": "The barrier for holes is the channel's valence edge less the insulator's, and that for electrons is the insulator's conduction edge less the channel's. By our own rule, the glass's valence edge passes over one filled level for every 20 anions, which in oxides usually puts it 0.2 to 0.7 eV under the highest, and with nitrogen can put it further. Its conduction edge passes over up to as many empty levels that are spread over fewer than ten atoms.", "run_times": ["r²SCAN and HSE06 on the channel's crystal (8 atoms): 8 s on 16 vCPUs (Intel Xeon).", "melt, quench and vibrations of the glass with PET-MAD, 6 runs (107 atoms): 2,102 to 2,209 s each on 4 vCPUs (AMD EPYC).", "r²SCAN relaxation of the glass in the DFT code, 6 runs (107 atoms): 176 to 230 s each on 16 vCPUs (AMD EPYC, Intel Xeon).", "levels of the glass in the DFT code, once with HSE06 and twice with dielectric-dependent PBE0, 6 runs (107 atoms): 232 to 495 s each on 16 vCPUs (AMD EPYC, Intel Xeon).", "melt and quench of the insulator on the channel with PET-MAD, 10 runs (280 atoms): 1,139 to 3,876 s each on 16 vCPUs (AMD EPYC).", "r²SCAN relaxation of the stack in the DFT code, 10 runs (376 atoms): 168 to 391 s each on 16 vCPUs (AMD EPYC)."]}